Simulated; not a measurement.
{"material": "amorphous SiO₂/largely crystalline HfO₂ with an oxide layer of Zr, at 3.6×10¹⁴ cations/cm²", "family": "thinner and thicker dipole layers between amorphous silica and largely crystalline hafnia", "design": {"dopant": "Zr", "codopant": null, "share": 50, "cations": 4}, "added_cations_1e14_per_cm2": {"Zr": 3.63}, "method": "Learned potentials made this structure. NEP89 quenched the two films, and PET-MAD relaxed them, and then, with every mass set to 25 u, melted the middle of the stack at 5000 K, held it at 3200 K for 4.5 ps, cooled it to 1400 K in 9 ps and then to 100 K, and relaxed it. r²SCAN at 500 eV (PAW, Γ point, dipole correction) then relaxed it for up to 12 steps, towards 0.12 eV/Å. Atoms tagged 0 stayed where the potentials put them, and those tagged 2 moved as one body. The undoped stacks' and crystalline oxides' values were calculated beforehand in the DFT code, with the same PAW files. A threshold shift is the vacuum step of a blank, which is the same stack with a layer of HfO₂, less this stack's. The blank's layer has as many cations as this one. What HSE06 adds to the blank is taken from a blank with eight. No cell was tested for whether bonds still join the silica to the hafnia.", "check_against_measurements": "At this dose the method failed its check. With La, Al and Y, mean shifts from the blank were 0.165 V off, where predicting no shift gives 0.166, though the three came out in the measured order. From the stack with no layer, which wasn't the check's zero, they were 0.05 V off. The measured values were interpolated or scaled from other doses, and the other elements and quantities are unchecked at this one. No measured shift was compared for Zr.", "limits": "There is no silicon channel, gate metal or fixed charge, and the layer was put at the interface by hand. The potentials have no explicit long-range electrostatics. PET-MAD's energies favour large dipoles more than r²SCAN's do, so it probably exaggerates differences between layers. The slab's free faces can set its gap. The melt's height is fixed by an assumed volume for each oxide, which the added thickness mostly repeats.", "note": "This is one small glass. Its step scatters from glass to glass by 0.6 to 1.2 V, depending on the layer, so only the mean of many is a prediction. A state's shares are as the DFT code divides it among the atoms, and another division would give other shares.", "zero_of_the_shifts": "The blank only adds HfO₂ to HfO₂, which should shift nothing, yet its vacuum step lies 0.21 ± 0.05 V from that of the stack with no layer, for an unknown cause. So the zero of these shifts is unsure by about that much, and those from the blank were mostly more negative than the measured ones. This layer's mean shift is negative from the blank and positive from the stack with no layer, so the calculation doesn't show which way it moves a threshold.", "threshold_shift_of_all_cells_V": {"mean": -0.005, "standard_error": 0.066, "cells": 126, "mean_from_the_stack_with_no_layer": 0.207}, "r2SCAN": {"vacuum_step_hafnia_less_silica_eV": -1.535, "slab_gap_eV": 4.45, "highest_filled_state_shares": {"O": 0.95, "Si": 0.0, "Hf": 0.04, "Zr": 0.01}, "lowest_empty_state_shares": {"O": 0.4, "Si": 0.0, "Hf": 0.46, "Zr": 0.14}, "threshold_shift_V": -0.344, "largest_force_left_eV_per_angstrom": 0.114, "dopants": {"Zr": {"effective_coordination_number": 5.54, "oxygen_bond_angstrom": 2.089, "share_of_its_oxygens_on_Si": 0.25, "share_of_its_oxygens_on_Hf": 0.75}}, "Si_O_Si_bridges": 45, "oxygens_on_one_Si": 6, "O_O_bonds": 0}, "structure_from_the_learned_potentials": {"cell_angstrom": [10.5, 10.5, 28.0], "elements": "O Si Si O O Si Si O O Si O O O O O O Si Si O O O O O Si O O O O O Si O O Si Si Si O O O O O Si O Si O O Si O Si O O O O O O Si Si Si O Si O Si O O O O O Si Si Si O O O O O Hf O O O O O Hf O Hf O Hf O O O O Hf O O O O O Hf O Hf Hf O Hf O O Hf Hf O O O O Hf O O Hf O O Hf Hf O Hf Hf O Hf Hf O O O Hf O O O O Hf O Hf O O Hf Hf O O O O O O O O O O Zr O O Zr O O Zr Zr", "tags": "100010010110110111110011000011111010011100101100100110011100101100100111222212212121221211222221122221211212112212211212111111212112211222111111111111111111", "positions_angstrom": [[0.749, 2.486, 11.002], [0.858, 0.258, 6.73], [0.683, 7.931, 6.382], [0.767, 7.976, 8.012], [6.995, 2.597, 13.302], [5.648, 7.048, 6.636], [1.409, 3.101, 6.795], [5.502, 6.399, 13.16], [6.904, 7.275, 5.584], [4.659, 2.807, 9.905], [0.107, 9.117, 12.384], [8.52, 2.298, 8.257], [5.332, 3.041, 11.369], [5.902, 0.524, 11.956], [2.857, 6.079, 8.102], [2.381, 9.158, 13.268], [1.544, 5.478, 13.482], [6.498, 2.049, 11.912], [9.292, 7.392, 11.132], [1.79, 8.654, 10.446], [10.346, 3.455, 6.537], [1.143, 9.414, 5.848], [0.979, 1.338, 13.483], [9.413, 8.983, 11.251], [4.306, 6.373, 5.981], [8.108, 4.556, 7.036], [7.948, 8.412, 7.669], [8.141, 2.042, 5.784], [7.99, 9.55, 11.753], [7.256, 2.405, 9.279], [8.666, 5.047, 11.82], [2.116, 4.66, 10.234], [5.358, 6.902, 11.628], [8.178, 8.204, 6.048], [6.414, 9.658, 11.277], [1.36, 10.481, 8.253], [1.685, 6.778, 5.854], [3.211, 2.144, 10.198], [6.45, 9.557, 9.659], [1.744, 6.764, 12.45], [8.206, 0.493, 6.338], [6.148, 6.028, 7.785], [9.214, 4.696, 13.296], [6.993, 0.261, 7.433], [1.692, 3.968, 12.862], [1.606, 8.358, 12.079], [1.627, 2.932, 8.382], [8.802, 3.104, 6.861], [9.967, 9.561, 9.838], [5.395, 8.51, 7.366], [6.852, 3.969, 9.287], [7.696, 1.965, 10.772], [4.137, 6.386, 10.636], [9.749, 0.4, 6.852], [2.838, 5.842, 6.508], [1.874, 3.052, 9.971], [8.301, 6.2, 10.768], [6.734, 6.542, 10.844], [6.639, 9.308, 8.101], [1.596, 1.596, 6.162], [0.696, 2.687, 12.64], [2.412, 4.269, 6.222], [5.362, 8.528, 11.733], [5.701, 1.846, 9.071], [9.667, 7.594, 5.859], [8.064, 9.692, 5.343], [3.379, 5.426, 9.53], [0.899, 9.18, 9.103], [7.376, 5.182, 8.353], [8.548, 5.895, 9.204], [9.735, 3.176, 13.178], [4.354, 4.196, 9.117], [4.581, 6.598, 20.846], [4.251, 8.348, 22.657], [3.102, 10.098, 22.231], [7.06, 4.848, 22.61], [0.573, 3.168, 17.024], [9.504, 8.351, 22.654], [7.102, 10.102, 20.651], [3.39, 2.869, 16.658], [0.438, 1.348, 21.124], [3.574, 10.078, 16.91], [5.695, 4.848, 21.132], [8.544, 3.389, 16.804], [3.105, 3.098, 22.228], [1.807, 4.854, 22.607], [10.346, 8.721, 15.197], [7.108, 6.592, 20.649], [3.088, 4.822, 18.227], [7.468, 10.053, 18.638], [4.578, 3.098, 20.838], [4.577, 10.101, 20.846], [9.829, 6.602, 20.841], [1.806, 1.348, 22.597], [9.503, 4.854, 22.657], [2.022, 10.206, 18.397], [0.652, 8.534, 18.662], [8.358, 6.599, 22.234], [5.693, 1.351, 21.135], [9.501, 1.344, 22.652], [8.356, 3.1, 22.239], [8.447, 8.233, 18.7], [1.853, 3.102, 20.644], [2.067, 3.047, 18.44], [3.764, 4.854, 16.192], [7.108, 3.099, 20.652], [3.227, 1.37, 18.71], [9.829, 3.102, 20.848], [0.657, 1.3, 18.909], [9.815, 1.491, 17.049], [9.823, 10.099, 20.836], [7.062, 8.348, 22.602], [9.921, 4.879, 17.422], [1.853, 10.096, 20.643], [1.857, 6.598, 20.644], [7.274, 3.214, 18.597], [7.226, 6.546, 18.489], [4.247, 1.353, 22.656], [9.844, 8.127, 17.07], [3.105, 6.598, 22.232], [3.155, 8.405, 18.86], [4.737, 1.35, 17.236], [2.094, 6.621, 18.482], [10.445, 5.599, 13.871], [0.711, 4.844, 19.028], [8.464, 1.413, 18.572], [0.444, 4.853, 21.129], [3.441, 6.835, 16.867], [1.81, 8.35, 22.601], [8.021, 4.915, 14.391], [0.667, 6.491, 17.049], [8.356, 10.098, 22.233], [7.059, 1.353, 22.611], [7.31, 10.254, 15.401], [5.932, 8.303, 19.04], [4.249, 4.844, 22.651], [0.442, 8.352, 21.126], [5.691, 8.35, 21.132], [8.536, 4.9, 18.858], [5.932, 1.272, 18.984], [6.027, 4.885, 19.008], [8.592, 1.356, 15.315], [5.565, 4.718, 15.345], [8.619, 6.468, 16.792], [7.115, 8.446, 14.614], [0.963, 0.243, 16.524], [2.534, 5.414, 14.753], [6.064, 6.969, 16.771], [7.056, 2.992, 15.242], [8.755, 9.974, 16.941], [6.049, 2.927, 17.069], [6.665, 6.476, 14.826], [6.167, 9.942, 17.073], [5.879, 1.181, 15.306], [4.617, 8.379, 17.456], [1.037, 10.079, 14.462]]}, "structure_after_r2SCAN": {"cell_angstrom": [10.5, 10.5, 28.0], "elements": "O Si Si O O Si Si O O Si O O O O O O Si Si O O O O O Si O O O O O Si O O Si Si Si O O O O O Si O Si O O Si O Si O O O O O O Si Si Si O Si O Si O O O O O Si Si Si O O O O O Hf O O O O O Hf O Hf O Hf O O O O Hf O O O O O Hf O Hf Hf O Hf O O Hf Hf O O O O Hf O O Hf O O Hf Hf O Hf Hf O Hf Hf O O O Hf O O O O Hf O Hf O O Hf Hf O O O O O O O O O O Zr O O Zr O O Zr Zr", "tags": "100010010110110111110011000011111010011100101100100110011100101100100111222212212121221211222221122221211212112212211212111111212112211222111111111111111111", "positions_angstrom": [[0.663, 2.49, 10.97], [0.858, 0.258, 6.73], [0.683, 7.931, 6.382], [0.767, 7.976, 8.012], [6.894, 2.984, 12.976], [5.648, 7.048, 6.636], [1.409, 3.101, 6.795], [5.512, 6.347, 12.832], [6.904, 7.275, 5.584], [4.542, 2.686, 9.739], [0.126, 9.142, 12.325], [8.52, 2.298, 8.257], [5.168, 2.801, 11.22], [6.105, 0.464, 12.242], [2.857, 6.079, 8.102], [2.393, 9.157, 13.238], [1.443, 5.521, 13.361], [6.452, 2.042, 11.805], [9.396, 7.351, 11.074], [1.82, 8.7, 10.412], [10.346, 3.455, 6.537], [1.143, 9.414, 5.848], [0.925, 1.381, 13.434], [9.455, 8.945, 11.208], [4.306, 6.373, 5.981], [8.108, 4.556, 7.036], [7.948, 8.412, 7.669], [8.141, 2.042, 5.784], [8.011, 9.437, 11.705], [7.185, 2.389, 9.174], [8.497, 5.079, 11.752], [2.14, 4.61, 10.244], [5.368, 6.964, 11.377], [8.178, 8.204, 6.048], [6.456, 9.644, 11.277], [1.36, 10.481, 8.253], [1.685, 6.778, 5.854], [3.112, 2.027, 10.095], [6.451, 9.67, 9.652], [1.707, 6.781, 12.325], [8.206, 0.493, 6.338], [6.148, 6.028, 7.785], [9.071, 4.738, 13.225], [6.993, 0.261, 7.433], [1.6, 3.99, 12.803], [1.618, 8.391, 12.041], [1.627, 2.932, 8.382], [8.802, 3.104, 6.861], [9.954, 9.557, 9.796], [5.395, 8.51, 7.366], [6.852, 3.969, 9.287], [7.572, 1.818, 10.638], [4.162, 6.399, 10.445], [9.749, 0.4, 6.852], [2.838, 5.842, 6.508], [1.82, 3.016, 9.967], [8.319, 6.248, 10.68], [6.787, 6.761, 10.602], [6.639, 9.308, 8.101], [1.596, 1.596, 6.162], [0.595, 2.726, 12.605], [2.412, 4.269, 6.222], [5.288, 8.582, 11.593], [5.643, 1.858, 8.859], [9.667, 7.594, 5.859], [8.064, 9.692, 5.343], [3.363, 5.366, 9.474], [0.899, 9.18, 9.103], [7.376, 5.182, 8.353], [8.601, 5.863, 9.146], [9.626, 3.218, 13.115], [4.299, 4.118, 9.024], [3.626, 6.863, 20.348], [3.296, 8.612, 22.159], [2.147, 10.362, 21.733], [6.104, 5.113, 22.113], [-0.31, 3.41, 16.519], [8.549, 8.615, 22.156], [6.147, 10.366, 20.154], [2.57, 3.168, 16.283], [-0.517, 1.613, 20.627], [2.582, 10.265, 16.084], [4.74, 5.112, 20.635], [7.656, 3.536, 16.482], [2.15, 3.362, 21.731], [0.852, 5.118, 22.109], [10.133, 8.906, 15.019], [6.153, 6.857, 20.152], [2.254, 5.01, 18.0], [6.54, 10.28, 18.121], [3.623, 3.363, 20.34], [3.622, 10.365, 20.349], [8.874, 6.866, 20.344], [0.851, 1.613, 22.099], [8.548, 5.118, 22.16], [1.095, 10.466, 17.984], [-0.262, 8.763, 18.292], [7.403, 6.863, 21.736], [4.738, 1.615, 20.638], [8.546, 1.608, 22.155], [7.401, 3.364, 21.742], [7.55, 8.507, 18.276], [0.898, 3.367, 20.147], [1.176, 3.288, 17.941], [3.498, 5.028, 16.204], [6.153, 3.363, 20.155], [2.347, 1.538, 18.154], [8.874, 3.367, 20.351], [-0.259, 1.603, 18.504], [8.947, 1.698, 16.637], [8.868, 10.363, 20.338], [6.107, 8.612, 22.105], [9.053, 5.113, 16.901], [0.898, 10.36, 20.146], [0.902, 6.862, 20.147], [6.37, 3.455, 18.135], [6.369, 6.845, 18.038], [3.292, 1.617, 22.159], [9.081, 8.428, 16.642], [2.15, 6.862, 21.734], [2.262, 8.741, 18.277], [3.872, 1.606, 16.694], [1.255, 6.82, 18.04], [10.335, 5.656, 13.704], [-0.214, 5.052, 18.528], [7.528, 1.608, 18.126], [-0.511, 5.117, 20.632], [2.727, 6.951, 16.625], [0.854, 8.615, 22.104], [7.915, 5.047, 14.344], [-0.167, 6.711, 16.64], [7.401, 10.362, 21.735], [6.104, 1.617, 22.114], [6.501, 10.546, 14.824], [4.996, 8.608, 18.525], [3.294, 5.108, 22.154], [-0.513, 8.616, 20.628], [4.736, 8.614, 20.635], [7.607, 5.178, 18.334], [4.998, 1.504, 18.456], [5.056, 5.182, 18.432], [7.814, 1.563, 14.912], [5.246, 5.009, 15.03], [7.797, 6.797, 16.33], [6.643, 8.656, 14.272], [0.103, 0.546, 16.269], [2.446, 5.523, 14.608], [5.248, 7.23, 16.314], [6.368, 3.273, 14.843], [7.892, 10.17, 16.446], [5.048, 3.273, 16.659], [6.383, 6.683, 14.598], [5.261, 10.224, 16.487], [5.105, 1.577, 14.802], [3.744, 8.64, 16.891], [1.039, 10.159, 14.45]]}, "run_times": ["melt and quench of 2 cells with the learned potential PET-MAD, 64 runs (156 atoms): 1,876 to 5,556 s each on 4 vCPUs (AMD EPYC, Intel Xeon).", "r²SCAN relaxation, 128 runs (156 atoms): 100 to 693 s each on 16 vCPUs (AMD EPYC, Intel Xeon).", "HSE06 single point, 4 runs (156 atoms): 367 to 879 s each on 16 vCPUs (AMD EPYC, Intel Xeon)."]}